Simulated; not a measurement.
{"formula": "Sr2La3Si7", "space_group": "P-62m", "property": "plasma frequency and Fermi velocity", "method": {"name": "r²SCAN", "program": "The DFT code and BoltzTraP2 26.3.1", "known_error": "In our tests on 28 metals, its plasma frequencies missed the measured ones by 13% in the median and were mostly too high, most of all in the magnets Fe and FeSn, at 1.7 and 2.6 times the measured."}, "notes": ["BoltzTraP2 interpolated the bands from 72 irreducible k-points. The sums over the Fermi surface are at 300 K, without spin–orbit coupling. The plasma frequency is Drude's, unscreened. All electrons are taken to have one mean free path λ, which isn't calculated. Correlations that make electrons heavier are left out."], "structure": {"cell": {"a": 9.163, "c": 4.119}, "sites": [["Sr", "2c", "1/3", "2/3", 0], ["La", "3g", 0.2547, 0, 0.5], ["Si", "1a", 0, 0, 0], ["Si", "3f", 0.7334, 0, 0], ["Si", "3g", 0.5909, 0, 0.5]], "relaxed_in": "r²SCAN", "starting_structure": "a calculated one, made by putting other elements into a structure from the Materials Project or the Crystallography Open Database and relaxing it with the learned potential PET-OMat"}, "values": {"plasma_frequency_eV": 2.09, "rms_fermi_velocity_1e5_m_per_s": 3.4, "resistivity_times_mean_free_path_1e-16_ohm_m2": 43.2, "lowest_plasma_frequency_eV": 1.24, "highest_plasma_frequency_eV": 3.17, "resistivity_times_mean_free_path_along_best_axis_1e-16_ohm_m2": 18.4, "resistivity_times_mean_free_path_along_worst_axis_1e-16_ohm_m2": 134}, "ground_state": {"method": "r²SCAN", "program": "dft", "energy_above_hull_meV_per_atom": 28, "magnetic_order": "none"}, "notes_on_the_results": {"notes": ["The plasma frequency is 1.24 eV in the ab plane and 3.17 along c, with a root mean square of 2.09. On their own k-mesh, these sums have 0.36 states per eV and atom at the Fermi level.", "The resistivity times λ is 134 × 10⁻¹⁶ Ω m² in the ab plane and 18.4 along c, with a harmonic mean of 43.2."]}, "run_times": {"this_property": ["r²SCAN single point with band energies (12 atoms, 250 k-points, bands at 30 k-points): 27 s on 4 vCPUs (AMD EPYC).", "r²SCAN single point with band energies, 2 runs (12 atoms, 250 k-points): 12 s (bands at 72 k-points) and 29 s (bands at 320 k-points) on 16 vCPUs (AMD EPYC).", "BoltzTraP2, band interpolation and Boltzmann transport, 2 runs (12 atoms, 5 bands): 3 s (30 irreducible k-points) and 3 s (72 irreducible k-points) on 4 vCPUs (AMD EPYC).", "Together these used 13 vCPU-minutes."]}}